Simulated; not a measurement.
{"material": "amorphous SiO₂/largely crystalline HfO₂ with an oxide layer of 50% Lu and 50% Yb", "family": "dipole layers between amorphous silica and largely crystalline hafnia", "design": {"dopant": "Lu", "codopant": "Yb", "share": 50}, "added_cations_1e14_per_cm2": {"Lu": 3.63, "Yb": 3.63}, "method": "Learned potentials made this structure. NEP89 quenched the two films, and PET-MAD relaxed them, and then, with every mass set to 25 u, melted the middle of the stack at 5000 K, held it at 3200 K for 4.5 ps, cooled it to 1400 K in 9 ps and then to 100 K, and relaxed it. r²SCAN in VASP at 420 eV (PAW, Γ point, dipole correction) then relaxed it for up to 12 steps, towards 0.12 eV/Å. Atoms tagged 0 stayed where the potentials put them, and those tagged 2 moved as one body. A threshold shift is the vacuum step of a blank, which is the same stack with a layer of HfO₂, less this stack's. The learned potential is poor for open 4f shells, so it melted Lu in place of Yb, and only the DFT relaxation tells the two apart. There Yb is trivalent, with its 4f electrons held in the core, so their levels are left out of the gap. Our DFT code has no PAW file of Eu, Gd or Yb with 4f in the core, so VASP calculated these cells. The undoped ones are our DFT code's.", "check_against_measurements": "This method missed its check: for six elements, differences between mean shifts were 0.32 V off, where 0.25 was allowed and predicting no change gives 0.44. That supports a large change's direction, and not its size. The other quantities are unchecked. No measured shift was compared for Lu. No measured shift was compared for Yb.", "limits": "There is no silicon channel, gate metal or fixed charge, and the layer was put at the interface by hand. The potentials have no explicit long-range electrostatics. PET-MAD's energies favour large dipoles more than r²SCAN's do, so it probably exaggerates differences between layers. The slab's free faces can set its gap. The melt's height is fixed by an assumed volume for each oxide, which the added thickness mostly repeats.", "note": "This is one small glass. Its step scatters from glass to glass by 0.6 to 1.2 V, depending on the layer, so only the mean of many is a prediction. A state's shares are of its weight inside VASP's PAW spheres, and another division would give other shares.", "zero_of_the_shifts": "The blank only adds HfO₂ to HfO₂, which should shift nothing, yet its vacuum step lies 0.26 ± 0.05 V from that of the stack with no layer, for an unknown cause. So the zero of these shifts is unsure by about that much, and those from the blank were mostly more negative than the measured ones.", "threshold_shift_of_all_cells_V": {"mean": -0.288, "standard_error": 0.083, "cells": 128, "mean_from_the_stack_with_no_layer": -0.023}, "r2SCAN": {"vacuum_step_hafnia_less_silica_eV": -0.913, "slab_gap_eV": 4.481, "highest_filled_state_shares": {"Si": 0.0, "O": 0.94, "Hf": 0.02, "Lu": 0.02, "Yb": 0.01}, "lowest_empty_state_shares": {"Si": 0.0, "O": 0.15, "Hf": 0.84, "Lu": 0.0, "Yb": 0.0}, "threshold_shift_V": -0.328, "largest_force_left_eV_per_angstrom": 0.25, "dopants": {"Lu": {"effective_coordination_number": 5.22, "oxygen_bond_angstrom": 2.206, "share_of_its_oxygens_on_Si": 0.41, "share_of_its_oxygens_on_Hf": 0.53}, "Yb": {"effective_coordination_number": 5.21, "oxygen_bond_angstrom": 2.216, "share_of_its_oxygens_on_Si": 0.25, "share_of_its_oxygens_on_Hf": 0.7}}, "Si_O_Si_bridges": 43, "oxygens_on_one_Si": 10, "O_O_bonds": 0}, "structure_from_the_learned_potentials": {"cell_angstrom": [10.5, 10.5, 29.0], "elements": "Si Si O O O O Si Si O Si Si Si O O Si O O O O O Si Si Si O Si Si O O Si Si O Si O O O O O Si Si O O O O O O O O O O O Si O Si O O O Si O O O Si O O O O O O O O Si Si O O O O O Hf Hf Hf O O O Hf O O O O O Hf O Hf O Hf O O O O Hf O O Hf O Hf Hf Hf O O Hf Hf O Hf O O O O O Hf O O O O O Hf Hf Hf O Hf O Hf O O O O O O Hf O O O O O Hf O Hf Lu Yb O O O O Yb Lu Lu Yb O Lu O Yb O O O O O O", "tags": "11101110100010000010101010011111000100001110011001001010010111100110010111211111121212222121212112221222111211222212111221212112221111222222112111111111111111111111", "positions_angstrom": [[0.098, 0.375, 11.024], [8.202, 0.975, 9.156], [2.051, 5.774, 9.579], [2.651, 1.291, 7.19], [3.933, 10.36, 13.444], [10.261, 9.829, 12.211], [4.115, 9.012, 12.567], [8.625, 1.405, 6.08], [8.185, 8.434, 12.843], [2.862, 2.906, 7.12], [1.826, 6.92, 8.473], [10.411, 3.842, 6.031], [5.764, 9.128, 12.231], [6.499, 3.457, 7.354], [7.624, 4.631, 7.398], [4.256, 3.054, 6.199], [7.015, 5.874, 6.574], [8.949, 10.359, 5.658], [8.055, 0.425, 13.682], [7.37, 8.236, 5.532], [9.105, 9.691, 13.354], [3.783, 0.12, 7.227], [2.669, 4.319, 9.952], [3.461, 9.398, 6.196], [6.976, 8.064, 11.827], [7.291, 8.768, 8.738], [8.755, 1.414, 7.724], [5.025, 6.225, 15.434], [6.748, 5.077, 12.775], [8.016, 3.901, 10.214], [3.721, 5.928, 19.645], [3.934, 7.379, 15.038], [2.096, 7.242, 5.327], [6.136, 8.044, 7.848], [7.091, 1.838, 5.594], [2.526, 6.903, 15.678], [9.135, 4.276, 6.943], [0.604, 6.722, 5.814], [6.324, 7.329, 6.385], [3.176, 3.6, 8.579], [10.455, 1.799, 11.747], [1.992, 9.624, 16.226], [7.702, 2.321, 9.899], [7.843, 4.937, 8.961], [9.776, 2.42, 5.448], [7.356, 8.12, 10.245], [1.634, 8.352, 9.216], [1.421, 3.504, 6.614], [3.222, 7.095, 7.65], [5.332, 4.496, 13.363], [3.409, 7.758, 6.172], [8.639, 8.682, 7.779], [4.155, 3.656, 12.524], [4.869, 7.239, 5.663], [3.397, 8.985, 11.125], [10.0, 7.893, 5.549], [8.78, 8.806, 6.131], [1.555, 0.148, 10.332], [7.026, 10.352, 8.986], [7.016, 4.278, 11.401], [0.23, 3.38, 11.544], [6.491, 6.621, 12.316], [1.508, 3.402, 10.563], [5.224, 0.85, 7.003], [3.758, 9.966, 8.688], [9.53, 4.072, 10.713], [3.774, 4.462, 11.132], [0.204, 5.249, 5.194], [0.657, 6.54, 7.432], [2.612, 9.517, 9.81], [5.748, 2.313, 6.482], [9.415, 0.248, 9.932], [3.751, 4.174, 17.492], [6.257, 2.607, 20.13], [7.958, 2.542, 23.801], [6.381, 0.81, 18.308], [7.431, 5.994, 18.373], [4.839, 4.259, 19.588], [4.789, 7.795, 19.621], [1.092, 0.852, 18.188], [7.81, 4.841, 13.926], [2.708, 6.046, 23.794], [10.322, 7.925, 19.693], [10.4, 2.545, 23.744], [8.842, 4.54, 18.39], [7.96, 6.04, 23.796], [2.701, 9.546, 23.798], [10.354, 7.797, 21.787], [9.104, 7.794, 23.374], [0.421, 5.272, 15.592], [6.518, 9.542, 22.273], [1.077, 2.522, 20.147], [9.105, 0.791, 23.376], [8.875, 0.879, 17.992], [7.631, 4.288, 21.984], [9.092, 9.662, 19.868], [6.253, 9.473, 20.119], [3.852, 0.793, 23.374], [5.104, 0.792, 21.789], [7.633, 0.789, 21.988], [1.246, 3.656, 14.747], [5.104, 7.791, 21.787], [3.852, 7.795, 23.371], [3.854, 4.294, 23.375], [10.219, 0.862, 19.647], [0.815, 7.894, 17.904], [0.676, 6.061, 20.066], [1.268, 6.047, 22.268], [7.588, 9.586, 18.505], [7.726, 9.515, 16.497], [6.518, 6.041, 22.272], [7.632, 7.793, 21.986], [5.104, 4.292, 21.791], [10.355, 0.793, 21.788], [6.192, 7.812, 18.055], [10.401, 6.046, 23.741], [10.397, 4.151, 19.674], [3.673, 0.658, 17.818], [2.344, 2.313, 16.009], [2.382, 7.797, 21.979], [2.383, 0.796, 21.982], [1.098, 9.527, 20.067], [6.517, 2.539, 22.274], [7.566, 2.54, 18.457], [1.265, 9.546, 22.268], [10.117, 2.581, 15.266], [4.88, 0.782, 19.641], [10.396, 9.546, 23.743], [1.269, 2.545, 22.27], [2.707, 2.546, 23.799], [3.739, 2.536, 19.614], [3.751, 9.604, 19.871], [6.269, 6.012, 20.097], [3.014, 3.625, 13.668], [5.143, 9.542, 23.741], [9.105, 4.29, 23.371], [5.149, 2.542, 23.747], [5.15, 6.046, 23.747], [7.953, 9.542, 23.806], [2.383, 4.295, 21.984], [1.175, 4.147, 18.133], [2.359, 2.489, 18.035], [10.355, 4.291, 21.785], [2.324, 9.571, 18.282], [5.832, 0.967, 13.311], [2.44, 5.975, 17.816], [9.046, 2.537, 19.882], [4.662, 8.773, 15.546], [9.872, 9.383, 14.748], [8.645, 7.514, 18.754], [0.726, 8.046, 15.783], [8.898, 4.436, 15.652], [6.565, 7.863, 15.924], [8.819, 0.94, 15.781], [7.612, 2.769, 16.39], [5.297, 3.948, 15.862], [0.409, 4.044, 12.97], [3.558, 0.487, 15.583], [7.658, 6.097, 16.407], [3.719, 7.682, 13.412], [6.21, 4.227, 18.049], [4.854, 2.273, 12.122], [5.226, 1.87, 15.102], [3.45, 7.882, 18.106]]}, "structure_after_r2SCAN": {"cell_angstrom": [10.5, 10.5, 29.0], "elements": "Si Si O O O O Si Si O Si Si Si O O Si O O O O O Si Si Si O Si Si O O Si Si O Si O O O O O Si Si O O O O O O O O O O O Si O Si O O O Si O O O Si O O O O O O O O Si Si O O O O O Hf Hf Hf O O O Hf O O O O O Hf O Hf O Hf O O O O Hf O O Hf O Hf Hf Hf O O Hf Hf O Hf O O O O O Hf O O O O O Hf Hf Hf O Hf O Hf O O O O O O Hf O O O O O Hf O Hf Lu Yb O O O O Yb Lu Lu Yb O Lu O Yb O O O O O O", "tags": "11101110100010000010101010011111000100001110011001001010010111100110010111211111121212222121212112221222111211222212111221212112221111222222112111111111111111111111", "positions_angstrom": [[0.154, 0.41, 10.973], [8.164, 1.014, 9.149], [2.014, 5.782, 9.575], [2.651, 1.291, 7.19], [4.082, 10.481, 13.215], [10.318, 9.718, 12.016], [4.212, 9.069, 12.442], [8.625, 1.405, 6.08], [8.207, 8.434, 12.879], [2.862, 2.906, 7.12], [1.826, 6.92, 8.473], [10.411, 3.842, 6.031], [5.854, 9.156, 12.067], [6.499, 3.457, 7.354], [7.624, 4.631, 7.398], [4.256, 3.054, 6.199], [7.015, 5.874, 6.574], [8.949, 10.359, 5.658], [8.233, 0.49, 13.432], [7.37, 8.236, 5.532], [9.226, 9.692, 13.222], [3.783, 0.12, 7.227], [2.672, 4.345, 9.914], [3.461, 9.398, 6.196], [7.048, 8.055, 11.791], [7.291, 8.768, 8.738], [8.755, 1.414, 7.724], [5.423, 6.358, 15.195], [6.678, 5.08, 12.778], [8.022, 3.874, 10.189], [4.023, 6.115, 19.374], [4.255, 7.46, 14.888], [2.096, 7.242, 5.327], [6.136, 8.044, 7.848], [7.091, 1.838, 5.594], [2.882, 6.929, 15.558], [9.135, 4.276, 6.943], [0.604, 6.722, 5.814], [6.324, 7.329, 6.385], [3.176, 3.6, 8.579], [10.615, 1.767, 11.837], [2.279, 9.707, 15.89], [7.564, 2.335, 9.856], [7.843, 4.937, 8.961], [9.776, 2.42, 5.448], [7.455, 8.091, 10.222], [1.617, 8.361, 9.187], [1.421, 3.504, 6.614], [3.222, 7.095, 7.65], [5.205, 4.521, 13.216], [3.409, 7.758, 6.172], [8.639, 8.682, 7.779], [4.187, 3.585, 12.283], [4.869, 7.239, 5.663], [3.398, 8.988, 11.063], [10.0, 7.893, 5.549], [8.78, 8.806, 6.131], [1.575, 0.198, 10.226], [7.026, 10.352, 8.986], [7.154, 4.315, 11.456], [0.277, 3.357, 11.516], [6.559, 6.635, 12.334], [1.561, 3.398, 10.552], [5.224, 0.85, 7.003], [3.758, 9.966, 8.688], [9.573, 3.87, 10.566], [3.874, 4.514, 10.968], [0.204, 5.249, 5.194], [0.657, 6.54, 7.432], [2.601, 9.522, 9.769], [5.748, 2.313, 6.482], [9.409, 0.4, 9.949], [4.041, 4.322, 17.323], [6.535, 2.832, 19.778], [8.213, 2.73, 23.422], [6.669, 1.001, 18.028], [7.675, 6.219, 18.011], [5.119, 4.434, 19.22], [5.078, 7.973, 19.273], [1.387, 1.01, 17.859], [7.523, 4.709, 14.092], [2.963, 6.234, 23.416], [10.596, 8.108, 19.349], [10.655, 2.733, 23.365], [9.107, 4.716, 17.98], [8.215, 6.228, 23.417], [2.956, 9.734, 23.42], [10.608, 7.985, 21.408], [9.36, 7.982, 22.995], [0.612, 5.527, 15.261], [6.773, 9.73, 21.895], [1.35, 2.73, 19.767], [9.36, 0.979, 22.997], [9.138, 1.087, 17.674], [7.886, 4.476, 21.606], [9.387, 9.852, 19.48], [6.515, 9.64, 19.77], [4.107, 0.981, 22.995], [5.359, 0.98, 21.41], [7.888, 0.977, 21.609], [1.422, 3.814, 14.55], [5.359, 7.979, 21.408], [4.107, 7.982, 22.992], [4.109, 4.482, 22.997], [10.499, 1.044, 19.28], [1.072, 8.061, 17.577], [1.006, 6.233, 19.678], [1.523, 6.234, 21.889], [7.834, 9.768, 18.194], [7.926, 9.754, 16.2], [6.773, 6.228, 21.894], [7.887, 7.981, 21.607], [5.359, 4.48, 21.412], [10.61, 0.981, 21.409], [6.48, 7.989, 17.692], [10.656, 6.234, 23.362], [10.648, 4.345, 19.292], [3.933, 0.841, 17.487], [2.594, 2.538, 15.76], [2.637, 7.985, 21.601], [2.638, 0.984, 21.604], [1.37, 9.704, 19.719], [6.772, 2.727, 21.895], [7.841, 2.735, 18.178], [1.52, 9.734, 21.89], [10.34, 2.781, 15.149], [5.126, 0.951, 19.296], [10.651, 9.734, 23.364], [1.524, 2.733, 21.892], [2.962, 2.734, 23.421], [4.022, 2.688, 19.34], [4.022, 9.783, 19.521], [6.548, 6.201, 19.741], [2.918, 3.381, 13.229], [5.398, 9.73, 23.363], [9.36, 4.478, 22.992], [5.404, 2.73, 23.369], [5.406, 6.234, 23.368], [8.208, 9.73, 23.428], [2.638, 4.483, 21.606], [1.402, 4.298, 17.75], [2.638, 2.678, 17.786], [10.61, 4.479, 21.407], [2.594, 9.729, 17.944], [6.004, 1.014, 13.026], [2.696, 6.123, 17.648], [9.338, 2.736, 19.544], [4.983, 8.892, 15.263], [10.05, 9.424, 14.574], [8.881, 7.649, 18.579], [1.022, 8.049, 15.46], [9.148, 4.641, 15.511], [6.925, 8.067, 15.526], [8.994, 1.137, 15.519], [7.816, 2.92, 16.111], [5.785, 4.009, 15.552], [0.338, 4.18, 12.87], [3.708, 0.719, 15.298], [8.138, 6.447, 16.093], [3.859, 7.737, 13.285], [6.526, 4.442, 17.7], [5.034, 2.301, 11.834], [5.475, 1.973, 14.771], [3.718, 8.046, 17.817]]}, "run_times": ["melt and quench of 2 cells with the learned potential PET-MAD, 64 runs (164 atoms): 2,031 to 5,452 s each on 4 vCPUs (AMD EPYC, Intel Xeon).", "r²SCAN relaxation in VASP, 128 runs (164 atoms): 2,058 to 8,592 s each on 16 vCPUs (AMD EPYC, Intel Xeon).", "HSE06 single point in VASP, 4 runs (164 atoms): 1,301 to 2,022 s each on 16 vCPUs (AMD EPYC, Intel Xeon)."]}